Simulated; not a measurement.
{"formula": "ScZr2", "space_group": "C2/c", "property": "plasma frequency and Fermi velocity", "method": {"name": "r²SCAN", "program": "The DFT code and BoltzTraP2 26.3.1", "known_error": "In our tests on 28 metals, its plasma frequencies missed the measured ones by 13% in the median and were mostly too high, most of all in the magnets Fe and FeSn, at 1.7 and 2.6 times the measured."}, "notes": ["BoltzTraP2 interpolated the bands from 1025 irreducible k-points. The sums over the Fermi surface are at 300 K, without spin–orbit coupling. The plasma frequency is Drude's, unscreened. All electrons are taken to have one mean free path λ, which isn't calculated. Correlations that make electrons heavier are left out."], "values": {"plasma_frequency_eV": 2.87, "rms_fermi_velocity_1e5_m_per_s": 2.81, "resistivity_times_mean_free_path_1e-16_ohm_m2": 18.3, "lowest_plasma_frequency_eV": 2.66, "highest_plasma_frequency_eV": 3.02, "resistivity_times_mean_free_path_along_best_axis_1e-16_ohm_m2": 17.1, "resistivity_times_mean_free_path_along_worst_axis_1e-16_ohm_m2": 21.3}, "structure": {"cell": {"a": 9.8, "b": 5.67, "c": 6.056, "beta": 122.29}, "sites": [["Sc", "4e", 0, 0.0886, 0.25], ["Zr", "8f", 0.1656, 0.4204, 0.7562]], "relaxed_in": "r²SCAN", "starting_structure": "a calculated one from the Alexandria database"}, "ground_state": {"method": "r²SCAN", "program": "dft", "energy_above_hull_meV_per_atom": 9, "magnetic_order": "none"}, "notes_on_the_results": {"notes": ["The plasma frequency is 3.02 eV at 2° from a, 2.92 along b and 2.66 at 2° from the normal to the ab plane, with a root mean square of 2.87. On their own k-mesh, these sums have 0.95 states per eV and atom at the Fermi level.", "The resistivity times λ is 21.3 × 10⁻¹⁶ Ω m² at 6° from the normal to the ab plane and 17.1 across that direction, with a harmonic mean of 18.3."]}, "run_times": {"this_property": ["r²SCAN single point with band energies (6 atoms, 336 k-points, bands at 150 k-points): 22 s on 4 vCPUs (AMD EPYC).", "r²SCAN single point with band energies, 4 runs (6 atoms, 336 k-points): from 7 s (bands at 400 k-points) to 14 s (bands at 1,025 k-points) on 16 vCPUs (AMD EPYC), summing to 39 s.", "BoltzTraP2, band interpolation and Boltzmann transport, 3 runs (6 atoms, 6 bands): from 4 s (150 irreducible k-points) to 6 s (1,025 irreducible k-points) on 4 vCPUs (Intel Xeon), summing to 14 s.", "Together these used 13 vCPU-minutes."]}}